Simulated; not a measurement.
{"formula": "Y3RhB7", "space_group": "Cmcm", "property": "optical response and colour of a metal", "method": {"name": "r²SCAN", "program": "dft", "known_error": "In our tests on 21 metals, its reflectance near 633 nm missed the measured one by 4 percentage points in the median, but by 19 to 28 in copper, TiN and AuAl₂, and in an earlier test by 38 in VN."}, "notes": ["The spectrum is that of independent particles, without local fields or spin–orbit coupling. The free electrons' damping isn't calculated, but taken as 0.1 eV. The transitions between bands are smeared by 0.1 eV, and their lifetimes, which would smooth peaks and dips, are left out.", "A reflectance is a flat surface's at normal incidence, and the colour is that of its mirror reflection in daylight. They and ε are means over polarisations. The film is free-standing and has that mean ε, and the sunlight is AM1.5G. The sphere is far smaller than the wavelength, and a value for a range is a mean over photon energy. The dip is the lowest clear local minimum from 390 to 750 nm, and its place is only rough.", "The lowest plasmon is taken as the first energy at which ε₁ rises through zero with an ε₂ under 2, or under 5 if that zero is sharp. The strongest peak of energy loss can lie far higher. Over 8 eV ε₁ often grazes zero, so the plasmon can be many eV wide, and another zero could have counted. Its energy hasn't been tested against measurement."], "values": {"unscreened_plasma_energy_of_free_electrons_eV": 2.22, "least_unscreened_plasma_energy_over_polarisations_eV": 1.85, "polarisation_of_plasmon_and_onset": "along a", "lowest_plasmon_eV": 18.3, "interband_onset_eV": null, "reflectance_percent": {"450 nm": 42, "550 nm": 40, "633 nm": 41, "650 nm": 42}, "permittivity_at_633_nm": {"ε1": 6.6, "ε2": 13}, "dip_in_reflectance": {"wavelength_nm": 410, "reflectance_percent": 38}, "interband_ε2": {"0.5 eV": 32, "0.75 eV": 31, "1 eV": 22, "1.25 eV": 18, "1.5 eV": 11, "2 eV": 13, "3 eV": 11, "5 eV": 8.0}, "colour_CIELAB": {"L*": 70, "a*": 0, "b*": -1, "C*": 1}, "sunlight_absorbed_by_an_opaque_piece_percent": 55, "daylight_through_a_10_nm_film_percent": 33, "width_of_hyperbolic_range_eV": 0.0, "absorption_of_a_small_sphere_in_water_um2_per_um3": {"400 to 700 nm": 13, "700 to 1350 nm": 6.5}, "mean_interband_ε2_from_800_to_2500_nm": 23}, "structure": {"cell": {"a": 3.496, "b": 15.765, "c": 9.381}, "sites": [["Y", "4c", 0, 0.2464, 0.25], ["Y", "8f", 0, 0.1064, 0.5602], ["Rh", "4c", 0, 0.0538, 0.25], ["B", "4c", 0, 0.4574, 0.25], ["B", "8f", 0, 0.2728, 0.5345], ["B", "8f", 0, 0.3681, 0.6517], ["B", "8f", 0, 0.4792, 0.5968]], "relaxed_in": "r²SCAN", "starting_structure": "a calculated one from the Alexandria database"}, "ground_state": {"method": "r²SCAN", "program": "dft", "energy_above_hull_meV_per_atom": 55, "magnetic_order": "none"}, "notes_on_the_results": {"notes": ["The free electrons' plasma energy is 2.22 eV (2.8 along a, 1.9 along b and 1.8 along c). The plasmon is given for light polarised along a, where the crystal conducts best. That polarisation's ε₁ first rises through zero at 0.72 eV, but with an ε₂ of 18 that is too damped to count as a plasmon. The lowest zero that is sharp, or has little loss, is the plasmon at 18.30 eV.", "For light polarised along a, the ε₂ of the transitions between bands is already over 1 at 0.3 eV, the lowest energy that is looked at, so no onset is given. A clear window, in which it stays under 1 just above the plasmon, is looked for only where the plasmon lies under 5 eV.", "At 633 nm, by axis, ε is 9.3 + 14i along a, 5.4 + 17i along b and 5.2 + 9.6i along c. Depending on the polarisation, it reflects 42% along a, 46% along b and 35% along c, a contrast of 11 points.", "The absorption of a small sphere of it in water has no strong, clear peak between 0.5 and 5 eV, but rises to 45 μm² per μm³ by 5 eV. The sphere's plasmon needs ε₁ near −3.5 and a small ε₂.", "From 4.11 eV to 6.97 eV, ε₁ is negative for one polarisation and positive for another, and that is the widest of several such stretches. But to count as hyperbolic it has to be larger in size than ε₂ in both, and no such range is 0.05 eV wide. Within that stretch it comes nearest at 5.32 eV, where ε is −0.91 + 8.7i along a, 2.6 + 7.2i along b and 3.0 + 6.7i along c."]}, "run_times": {"this_property": ["r²SCAN single point with independent-particle optics (22 atoms, 240 k-points, 120-point k-mesh for the optics, 197 bands, k·p interpolation between the k-points): 46 s on 16 vCPUs (AMD EPYC)."]}}